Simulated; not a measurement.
{"formula": "SrZnAsF", "space_group": "P4/nmm", "property": "effective masses", "method": {"name": "r²SCAN without spin–orbit coupling or phonons, as the bare bands' conductivity masses, averaged over each edge's carriers at 300 K", "program": "The DFT code and BoltzTraP2 26.3.1", "known_error": "In our tests against HSE06 with spin–orbit coupling, r²SCAN's mean masses were 8% off for the electrons of 12 semiconductors and 13% off for the holes of nine, which were mostly too light."}, "notes": ["A carrier's mass is the harmonic mean over directions.", "The distance to the next band is the least at one k-point, among the states within 0.1 eV of the edge.", "Spin–orbit coupling splits a degenerate valence top, and can make the holes' density-of-states mass lighter.", "Values are capped at 50 mₑ. A heavier mass is only rough, and the interpolation's noise can make it far too light."], "values": {"electron_mass_mₑ": 0.25, "electron_masses_by_direction_mₑ": {"in the ab plane": 0.17, "along c": 2.6}, "electron_density_of_states_mass_mₑ": 0.39, "effective_density_of_conduction_states_at_300_K_per_cm3": 6.2e+18, "conduction_bottom_at": "Γ", "distance_to_the_next_conduction_band_eV": 0.76, "hole_mass_mₑ": 0.47, "hole_masses_by_direction_mₑ": {"in the ab plane": 0.32, "along c": "over 50"}, "hole_density_of_states_mass_mₑ": 3.3, "effective_density_of_valence_states_at_300_K_per_cm3": 1.5e+20, "valence_top_at": "Γ", "distance_to_the_next_valence_band_eV": 0.0}, "structure": {"origin_choice": 2, "cell": {"a": 4.098, "c": 9.123}, "sites": [["Sr", "2c", 0.25, 0.25, 0.3467], ["Zn", "2a", 0.75, 0.25, 0], ["As", "2c", 0.25, 0.25, 0.8317], ["F", "2b", 0.75, 0.25, 0.5]], "relaxed_in": "r²SCAN", "starting_structure": "a calculated one from the Materials Project"}, "ground_state": {"method": "r²SCAN", "program": "dft", "energy_above_hull_meV_per_atom": 0, "magnetic_order": "none"}, "notes_on_the_results": {"notes": ["Holes, whose edge lies at Γ: 0.32 mₑ in the ab plane and 54 along c, with a harmonic mean of 0.47. Their density-of-states mass, with all bands and valleys, is 3.26 mₑ. Two bands meet at the edge.", "The remaining notes are on the crystal's structure and ground state.", "At its size, the gap in r²SCAN is typically 20 to 40% too narrow, by our tests, and can be under half the real one."]}, "run_times": {"this_property": ["r²SCAN single point with band energies, 3 runs (8 atoms, 64 k-points): from 5 s (bands at 50 k-points) to 8 s (bands at 136 k-points) on 4 vCPUs, summing to 19 s.", "r²SCAN single point with band energies, 4 runs (8 atoms, 64 k-points): from 5 s (bands at 249 k-points) to 11 s (bands at 320 k-points) on 16 vCPUs (AMD EPYC), summing to 30 s.", "BoltzTraP2, band interpolation and Boltzmann transport (8 atoms, 3 bands, 653 irreducible k-points): 16 s on 4 vCPUs (Intel Xeon).", "Together these used 10 vCPU-minutes."]}}